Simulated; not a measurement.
{"formula": "NaSmTe2", "space_group": "R-3m", "property": "band gap", "method": {"name": "HSE06, without phonons or spin–orbit coupling, but for the values that name the coupling", "program": "our DFT code", "known_error": "In our tests on six semiconductors with 4f electrons in the core, HSE06's gap was narrower than the measured one, mostly an edge of absorption, by 0.35 eV on average and by up to 0.6."}, "notes": ["Real 4f levels can lie within the gap, and absorb light below it.", "Coordinates of k are in the reciprocal axes of the conventional cell.", "The remaining notes are on the crystal's structure and ground state.", "Sm is calculated as trivalent, with its 4f electrons held in the core, so their moment and levels are left out. Its PAW file is pslibrary's, regenerated with an added f projector that was set by agreement with VASP.", "The ground state's values with spin–orbit coupling are our DFT code's without it, plus the changes that VASP finds in r²SCAN, since our DFT code can't add it with our PAW files that hold 4f electrons in the core."], "caution": "The crystal's structure or ground state is in some doubt; see the notes after the results.", "structure": {"cell": {"a": 4.469, "c": 22.27}, "sites": [["Na", "3a", 0, 0, 0], ["Sm", "3b", 0, 0, 0.5], ["Te", "6c", 0, 0, 0.2467]], "relaxed_in": "r²SCAN+rVV10", "starting_structure": "a calculated one from the Materials Project"}, "values": {"band_gap_eV": 1.72, "gap_type": "indirect", "valence_top_at": "Γ", "conduction_bottom_at": "zone-boundary point k = (0, 0.5, 1)", "least_direct_gap_eV": 2.82, "least_direct_gap_at": "zone-boundary point k = (0, 0.5, 1)", "band_gap_with_spin_orbit_eV": 1.42, "least_direct_gap_with_spin_orbit_eV": 2.5}, "ground_state": {"method": "r²SCAN+rVV10", "program": "our DFT code", "energy_above_hull_meV_per_atom": 0, "band_gap_eV": 1.38, "band_gap_with_spin_orbit_eV": 1.08, "magnetic_order_without_4f_moments": "none"}, "notes_on_the_results": {"notes": ["The gap with spin–orbit coupling is HSE06's, less the 0.30 eV that the coupling takes from the gap in VASP's r²SCAN on this structure. That is only an estimate, and may be too wide, since VASP's band edges weren't searched for. The least direct gap with it is estimated in the same way. The coupling can't be added in our DFT code, since our PAW files with 4f electrons in the core are only scalar-relativistic.", "The remaining notes are on the crystal's structure and ground state.", "The ground state's band edges weren't searched for again with spin–orbit coupling, so its gap with that may be too wide."]}, "run_times": {"this_property": ["Our DFT code, HSE06 single point with band energies (4 atoms, 108 k-points, bands at 2 k-points): 33 s on 16 vCPUs (AMD EPYC)."]}}